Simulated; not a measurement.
{"formula": "Zn2SiO4", "space_group": "R-3", "property": "relaxed structure and ground state", "method": {"name": "optB86b-vdW", "program": "VASP 6.6.1", "in_general": "The crystal is relaxed with density functional theory in VASP, a plane-wave PAW code, using optB86b-vdW, a nonlocal van der Waals functional, with spin. DFT starts from a learned potential's guess (PET-MAD or PET-OMat) where that lies near the starting structure, and from the starting structure too where the guess goes far. A few collinear magnetic orders are tried wherever a moment survives, and the relaxation keeps the starting symmetry unless such an order lowers it. All this is at 0 K, for perfectly ordered crystals, without zero-point energy, spin–orbit coupling or a Hubbard U. VASP gives the energies, forces and stresses, and our own optimiser moves the atoms and the cell, with the stress corrected for the finite cutoff."}, "structure": {"cell": {"a": 14.017, "c": 9.345}, "sites": [["Zn", "18f", 0.0179, 0.2097, 0.0843], ["Zn", "18f", 0.0231, 0.2148, 0.4185], ["Si", "18f", 0.0161, 0.2118, 0.7503], ["O", "18f", 0.0036, 0.3224, 0.7486], ["O", "18f", 0.0778, 0.2061, 0.8967], ["O", "18f", 0.0828, 0.2083, 0.6065], ["O", "18f", 0.1054, 0.2159, 0.25]], "relaxed_in": "optB86b-vdW", "starting_structure": "a measured one from the Crystallography Open Database", "before_relaxation": {"space_group": "R-3", "cell": {"a": 13.948, "c": 9.315}, "sites": [["Zn", "18f", 0.0174, 0.2091, 0.0846], ["Zn", "18f", 0.0231, 0.215, 0.4186], ["Si", "18f", 0.0161, 0.2116, 0.7506], ["O", "18f", 0.0042, 0.322, 0.751], ["O", "18f", 0.0773, 0.2056, 0.8964], ["O", "18f", 0.0836, 0.2092, 0.6074], ["O", "18f", 0.106, 0.2164, 0.2505]]}}, "values": {"volume_Å3_per_atom": 12.62, "density_g_per_cm3": 4.19, "formation_energy_eV_per_atom": -2.148, "band_gap_eV": 2.86, "least_direct_gap_eV": 2.86, "magnetic_order": "none"}, "measured": ["Measured at an unlisted temperature: a = 13.948 Å and c = 9.315 Å (Klaska et al., Acta Crystallographica B, 1978; COD 9007627). The relaxed volume is 1.3% larger. In the measured cell, the relaxed fractional coordinates put every atom within 0.03 Å of its measured place."], "notes_on_the_results": {"notes": ["Relaxed Zn₂SiO₄: space group R-3, 42 atoms in the primitive cell, 12.62 Å³ per atom, 4.19 g/cm³", "Neighbours: Zn1 and Zn2 have 4 O at 1.95 to 1.99 Å [ZnO₄ tetrahedron, angles 103 to 117°]. Si has 4 O (2 at 1.64 and 2 at 1.65 Å) [SiO₄ tetrahedron]. O1, O2, O3 and O4 have 1 Si at 1.64 to 1.65 Å and 2 Zn at 1.95 to 1.99 Å. The shortest Zn–Si distance is 3.10 Å and Zn–Zn 3.12 Å.", "Formation energy: −2.148 eV per atom, from hcp Zn (space group P6_3/mmc), Si (space group Fd-3m) and O₂ molecules.", "Magnetism: no moments survive from a start with parallel spins.", "Band gap (optB86b-vdW): 2.86 eV, direct, at Γ."]}, "run_times": {"this_calculation": ["The learned potential PET-MAD, first guess at the structure, which DFT may not use (42 atoms): 16 s on 4 vCPUs (AMD EPYC).", "VASP, optB86b-vdW single point, 2 runs (42 atoms): 5.0 min (3×3×3 k-mesh, spin-polarised, light settings) and 6.0 min (54 k-points) on 32 vCPUs (AMD EPYC).", "The learned potential PET-OMat, finite-difference Hessian to precondition DFT's relaxation (42 atoms): 14 s on 4 vCPUs (AMD EPYC).", "VASP, optB86b-vdW relaxation (42 atoms, 3×3×3 k-mesh, 3 steps): 7.0 min on 32 vCPUs (AMD EPYC).", "VASP, optB86b-vdW single point with band energies (42 atoms, 3×3×3 k-mesh, bands at 50 k-points): 12 min on 32 vCPUs (AMD EPYC).", "Together these used 16 vCPU-hours."]}}